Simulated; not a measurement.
{"formula": "MnRh4", "space_group": "I4/m", "property": "magnetocrystalline anisotropy and orbital moments", "method": {"name": "r²SCAN with spin–orbit coupling, in the projected form, by second variation, summed by tetrahedra", "program": "dft", "known_error": "On 20 ferromagnetic metals in our tests, given their measured structures and orders, it had the measured easy direction for 16 and the anisotropy constant within a factor of two for 10, but another order can reverse its sign. r²SCAN has no unique form for spins that can tilt. On 60 random magnets with small cells, in the DFT code but with smearing, older PAW data and coarser k-meshes, the spin–orbit part in its multicollinear form, which we trust less, differed from the projected form's by a median of 21%, and had the other sign for 6. In the projected form, second variation came within 10% of self-consistent runs for 56 of the 58 of those that had both."}, "notes": ["The anisotropy is for 0 K, and includes the dipolar energy. We haven't tested the orbital moments against measurements.", "The remaining notes are on the crystal's structure and ground state.", "r²SCAN can give a metal moments that are too large, or that the real one lacks, and can choose the wrong order."], "values": {"anisotropy_constant_MJ_per_m3": -0.26, "anisotropy_energy_meV_per_magnetic_atom": -0.11, "easy_plane_at_right_angles_to": "c", "direction_is_clear_of_the_k_point_error": true, "orbital_moments_μB": {"spins along c": {"Mn": 0.029, "Rh": -0.005}, "spins along a": {"Mn": 0.026, "Rh": -0.009}}}, "structure": {"cell": {"a": 6.003, "c": 3.81}, "sites": [["Mn", "2a", 0, 0, 0], ["Rh", "8h", 0.1987, 0.3976, 0]], "relaxed_in": "r²SCAN", "starting_structure": "a calculated one from the Alexandria database"}, "ground_state": {"method": "r²SCAN", "program": "dft", "energy_above_hull_meV_per_atom": 13, "magnetic_order": "antiferromagnetic"}, "notes_on_the_results": {"notes": ["In the calculated order, spins are parallel out to 3.81 Å, and opposed in all of the Mn–Mn pairs at 4.65 Å and in none at 6.00 Å. The real crystal's pattern can be another.", "Spin–orbit coupling is added to the collinear state by second variation. In r²SCAN the spin moments within atomic spheres are Mn ±3.74 μB.", "The spins lie in the plane at right angles to c. Along c they cost 0.112 meV per magnetic atom more, so K = −0.261 MJ/m³, to within about 0.078 from the k-points and how they are summed.", "In meV per magnetic atom, the energy along a less that along c is made of −0.091 from spin–orbit coupling in second variation with smearing, −0.067 from removing the smearing and +0.046 from the dipolar fields between the atoms (without a sample's shape). Half the change in each element's spin–orbit energy is Mn +0.041, Rh −0.153. That splits what two elements cause together equally between them, and would add up to the first part if second order were exact. The shares leave out what removing the smearing adds, so they are at best a rough guide to which element causes the anisotropy.", "Orbital moments are means over a site's atoms, projected on orthogonalised (Löwdin) atomic orbitals, in second variation, and positive where parallel to the atom's spin.", "The dipolar part is summed over the spin density of the run without spin–orbit coupling. It leaves out each atom's field on itself, taking an atom to be all the points that lie nearest to it.", "In its projected form, r²SCAN sees the spin density only along the direction that is being tested, so a tilt of the spins away from that direction has no exchange field.", "The finest k-mesh has 8,748 points. The directions' energies are summed on it by tetrahedra, which have no smearing but converge more slowly with the k-mesh. The density, the spin and orbital moments and the elements' shares have a Gaussian smearing of 0.1 eV. The PAW data and the cutoff, of 528 eV, are the defaults of the DFT code."]}, "run_times": {"this_property": ["r²SCAN single point (10 atoms, 324 k-points, spin-polarised): 17 s on 4 vCPUs (Intel Xeon).", "NumPy and SciPy, dipolar sum over the spin density: 4 s on 4 vCPUs (Intel Xeon).", "r²SCAN single point with force-theorem magnetic anisotropy, continued from the converged state, 2 runs (10 atoms, 324 k-points, spin-polarised): 6.4 min (2,592-point k-mesh for the non-self-consistent bands) and 15 min (8,748-point k-mesh for the non-self-consistent bands) on 4 vCPUs (Intel Xeon).", "Together these used 87 vCPU-minutes."]}}